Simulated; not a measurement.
{"formula": "SrIrIn2", "space_group": "Cmcm", "property": "core-level binding energy in X-ray photoemission", "of": {"line": "In 3d5/2"}, "method": {"name": "HSE06 without the valence electrons' spin–orbit coupling, with a core electron lifted to the Fermi level on one atom in a supercell of 48 atoms, and the valence electrons relaxed (ΔSCF)", "program": "dft", "known_error": "In our tests without moments, this calculation in HSE06 put 15 measured lines of elements past Ti too low by 0.4 to 2.8 eV, so only differences between one element's crystals should be set against measurements."}, "notes": ["The energies are the calculation's own, with no measured line to set their scale. In the supercell, the DFT code's search for a lower state of the electrons was off. Satellites, vibrations and surfaces are left out."], "values": {"binding_energy_from_the_fermi_level_eV": 440.93, "counted_from": "the Fermi level"}, "structure": {"cell": {"a": 4.398, "b": 11.091, "c": 7.96}, "sites": [["Sr", "4c", 0, 0.0593, 0.25], ["Ir", "4c", 0, 0.7814, 0.25], ["In", "8f", 0, 0.3429, 0.054]], "relaxed_in": "r²SCAN", "starting_structure": "a calculated one from the Materials Project"}, "ground_state": {"method": "r²SCAN", "program": "dft", "energy_above_hull_meV_per_atom": 0, "magnetic_order": "none"}, "notes_on_the_results": {"notes": ["The same calculation in plain r²SCAN gives 443.33 eV. Part of that difference is the core's own, and alike in all of the element's crystals."]}, "run_times": {"this_property": ["HSE06 single point (8 atoms, 162 k-points): 91 s on 16 vCPUs (AMD EPYC).", "HSE06 ΔSCF core-level binding energy from a ground state and a spin-polarised core-hole run (48 atoms, 3×3×3 k-mesh): 91 min on 32 vCPUs (Intel Xeon).", "r²SCAN single point (8 atoms, 162 k-points): 6 s on 4 vCPUs (AMD EPYC).", "r²SCAN ΔSCF core-level binding energy from a ground state and a spin-polarised core-hole run (48 atoms, 3×3×3 k-mesh): 2.9 min on 16 vCPUs (AMD EPYC).", "Together these used 50 vCPU-hours."]}}